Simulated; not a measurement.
{"formula": "La2Ni3Ga6", "space_group": "P-62m", "property": "plasma frequency and Fermi velocity", "method": {"name": "r²SCAN", "program": "The DFT code and BoltzTraP2 26.3.1", "known_error": "In our tests on 28 metals, its plasma frequencies missed the measured ones by 13% in the median and were mostly too high, most of all in the magnets Fe and FeSn, at 1.7 and 2.6 times the measured."}, "notes": ["BoltzTraP2 interpolated the bands from 612 irreducible k-points. The sums over the Fermi surface are at 300 K, without spin–orbit coupling. The plasma frequency is Drude's, unscreened. All electrons are taken to have one mean free path λ, which isn't calculated. Correlations that make electrons heavier are left out."], "values": {"plasma_frequency_eV": 3.46, "rms_fermi_velocity_1e5_m_per_s": 4.13, "resistivity_times_mean_free_path_1e-16_ohm_m2": 17.7, "lowest_plasma_frequency_eV": 2.9, "highest_plasma_frequency_eV": 4.38, "resistivity_times_mean_free_path_along_best_axis_1e-16_ohm_m2": 10.2, "resistivity_times_mean_free_path_along_worst_axis_1e-16_ohm_m2": 28.1}, "structure": {"cell": {"a": 7.522, "c": 4.105}, "sites": [["La", "2c", "1/3", "2/3", 0], ["Ni", "3g", 0.3621, 0, 0.5], ["Ga", "3f", 0.1972, 0, 0], ["Ga", "3g", 0.6937, 0, 0.5]], "relaxed_in": "r²SCAN", "starting_structure": "a calculated one from the Alexandria database"}, "ground_state": {"method": "r²SCAN", "program": "dft", "energy_above_hull_meV_per_atom": 119, "magnetic_order": "none"}, "notes_on_the_results": {"notes": ["The plasma frequency is 2.90 eV in the ab plane and 4.38 along c, with a root mean square of 3.46. On their own k-mesh, these sums have 0.49 states per eV and atom at the Fermi level.", "The resistivity times λ is 28.1 × 10⁻¹⁶ Ω m² in the ab plane and 10.2 along c, with a harmonic mean of 17.7."]}, "run_times": {"this_property": ["r²SCAN single point with band energies (11 atoms, 270 k-points, bands at 42 k-points): 25 s on 4 vCPUs (AMD EPYC).", "r²SCAN single point with band energies, 6 runs (11 atoms, 270 k-points): from 12 s (bands at 108 k-points) to 33 s (bands at 612 k-points) on 16 vCPUs (AMD EPYC), summing to 2.4 min.", "BoltzTraP2, band interpolation and Boltzmann transport, 4 runs (11 atoms, 8 bands): from 5 s (42 irreducible k-points) to 6 s (612 irreducible k-points) on 4 vCPUs (AMD EPYC), summing to 21 s.", "Together these used 42 vCPU-minutes."]}}